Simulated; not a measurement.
{"conductor": "MoP (WC type)", "boundary": "(30-32) twin boundary", "disorientation_deg": 60, "series": ["The resistance of grain boundaries in MoP (WC type): twins by 180° on planes through [1-210]", "The resistance of grain boundaries in MoP (WC type): twins by 180° about the boundary's normal", "The resistance of the (30-32) twin boundary in WC type conductors"], "method": "Landauer transmission at zero bias between two semi-infinite perfect crystals, from plane-wave PAW DFT in our DFT code, in r²SCAN, PBEsol and LDA, all on one structure. The junction's potential comes from a slab of 124 atoms, with about 15 Å or more of each crystal, k-points that span 57 Å or more, Fermi–Dirac occupations at 300 K and no search for lower electronic states. Each crystal's potential comes from a bulk run of its own. The plane waves fade out smoothly around 450 eV in r²SCAN, 300 eV in PBEsol and 450 eV in LDA. The conductance per area, G, is averaged over the electrons' energies at 300 K, with the atoms at rest, and is summed over 317 inequivalent k-points in r²SCAN, which the program refined. With G₁ and G₂ the perfect crystals' ballistic conductances, the specific resistance is 1/G − (1/G₁ + 1/G₂)/2, a formula that takes the arriving electrons' directions to be randomised. G is both spins' sum, as if they mixed freely in the crystals. 1 fΩ m² is 10⁻¹⁵ Ω m². In r²SCAN, PBEsol and LDA we left out the program's second self-consistent run, at 300 K and on refined k-points.", "structure_found_by": "The clean boundary is flat, ordered and at 0 K. 2,136 trials on interatomic potentials, ranked by the learned potential PET-MAD, proposed its forms, at the crystal's own composition. r²SCAN relaxed the best in a periodic bicrystal, whose boundaries are about 13 Å apart, and this is the lowest that ended soundly, or the simplest that ties with it. It was then set between two perfect crystals at r²SCAN's lattice, which were held at the offset of that bicrystal's grains, and r²SCAN relaxed the 20 Å between them again, in a slab with about 7 Å or more of each.", "tests": "On 15 ordered grain boundaries in 11 conductors, 25 Å of each crystal in the slab changed the resistance by at most 0.5%. Relaxing a region about 10 Å thicker around each of those boundaries changed its resistance by at most 2%. As a second code, SIESTA with TBtrans repeated 200 of our smaller ordered boundaries in PBEsol, on the same structures and by the same formula. Of those, 95 had a guest, and 183 were drawn at random. It gave no result on 2 more. Our DFT code's whole resistance differed from SIESTA's by a median 1.3%, and by at most 20%.", "lab_check": "We found no usable measurement of the resistance of a boundary or fault in such a compound. On elemental metals' clean boundaries this method missed its lab check, as in earlier studies, since real polycrystals resisted up to several times as much.", "doubts": ["Some of these results are doubtful; see the notes after them."], "results": {"r²SCAN": {"specific_resistance_fOhm_m2": 2.69, "conductance_per_fOhm_m2": 0.2368, "perfect_crystal's_ballistic_conductance_per_fOhm_m2": 0.654, "percent_of_channels_reflected": 63.8, "specific_resistance_by_spin_fOhm_m2": {"up": 5.3, "down": 5.46}, "program's_estimate_of_the_k_sum's_error_in_the_conductance_percent": 0.7}, "PBEsol": {"specific_resistance_fOhm_m2": 2.47, "conductance_per_fOhm_m2": 0.2526, "perfect_crystal's_ballistic_conductance_per_fOhm_m2": 0.671, "percent_of_channels_reflected": 62.4, "specific_resistance_by_spin_fOhm_m2": {"up": 4.93, "down": 4.93}, "program's_estimate_of_the_k_sum's_error_in_the_conductance_percent": 0.8}, "LDA": {"specific_resistance_fOhm_m2": 2.46, "conductance_per_fOhm_m2": 0.253, "perfect_crystal's_ballistic_conductance_per_fOhm_m2": 0.672, "percent_of_channels_reflected": 62.3, "specific_resistance_by_spin_fOhm_m2": {"up": 4.92, "down": 4.92}, "program's_estimate_of_the_k_sum's_error_in_the_conductance_percent": 0.7}}, "range_across_methods_as_percent_of_their_mean": 9.0, "resistivity_that_one_such_boundary_across_a_line_every_10_nm_would_add_uOhm_cm": {"r²SCAN": 26.9, "PBEsol": 24.7, "LDA": 24.6}, "copper_calculated_likewise": {"boundary": "Σ5 (210)[001] symmetric tilt boundary", "specific_resistance_fOhm_m2": {"r²SCAN": 0.142, "PBEsol": 0.14, "LAK": 0.146}, "this_boundary's_over_that": {"r²SCAN": 19, "PBEsol": 18}}, "the_boundary": {"about": "In r²SCAN, for the clean boundary in the periodic bicrystal. A bond joins unlike atoms within 3.07 Å. An atom is disturbed if its neighbours lie, as a root mean square, over a tenth of the shortest bond from their places in either grain.", "lattice_constants_A": [3.235, 3.235, 3.181], "energy_J_m2": 1.66, "excess_volume_A3_per_A2": 0.49, "repeat's_area_A2": 35.8, "the_boundary's_plane_is": "no mirror or glide plane", "disturbed_atoms_per_nm2": 33.5, "net_bonds_missing_per_nm2": 11.2, "shortest_distances_A": {"bicrystal": {"Mo–Mo": 2.82, "Mo–P": 2.41, "P–P": 2.59}, "bulk": {"Mo–Mo": 3.18, "Mo–P": 2.45, "P–P": 3.18}}}, "its_electrons": {"method": "r²SCAN", "percent_reflected_at_0.15_eV_below_the_Fermi_level_at_it_and_0.15_eV_above": [64, 64, 63], "least_and_most_Bader_charge_e": {"between_the_crystals": {"P": [-0.91, -0.65], "Mo": [0.73, 0.84]}, "in_the_lower_crystal": {"P": -0.81, "Mo": 0.81}}, "least_and_most_moment_muB": {"P": [0.0, 0.02], "Mo": [0.0, 0.36]}}, "structure": {"repeat_in_the_plane_A": [[3.2352, 0.0, 0.0], [0.0, 11.0674, 0.0]], "lower_crystal": {"fills_the_heights_below_A": 2.646, "vectors_A": [[-3.2352, 0.0, 0.0], [0.0, -11.0674, 0.0], [1.6176, 4.162, 0.8054]], "atoms_A": [["Mo", 1.618, 10.073, 4.659], ["P", 0.0, 9.174, 6.27]]}, "atoms_between_A": [["P", 0.0, 3.596, 3.055], ["Mo", 1.618, 1.751, 3.051], ["P", 1.618, 7.759, 3.843], ["Mo", 0.0, 5.911, 3.858], ["P", 0.0, 0.855, 4.656], ["Mo", 1.618, 10.075, 4.657], ["P", 1.618, 5.0, 5.468], ["Mo", 0.0, 3.165, 5.478], ["Mo", 1.618, 7.323, 6.25], ["P", 0.0, 9.172, 6.26], ["Mo", 0.0, 0.428, 7.065], ["P", 1.618, 2.264, 7.118], ["P", 0.0, 6.435, 7.857], ["Mo", 1.618, 4.586, 7.891], ["P", 1.618, 10.618, 8.659], ["Mo", 0.0, 8.743, 8.659], ["P", 0.0, 3.684, 9.508], ["Mo", 1.618, 1.846, 9.564], ["Mo", 0.0, 5.995, 10.241], ["P", 1.618, 7.858, 10.294], ["Mo", 1.618, 10.153, 11.028], ["P", 0.0, 0.893, 11.25], ["Mo", 0.0, 3.296, 11.888], ["P", 1.618, 5.143, 11.98], ["P", 1.618, 8.782, 13.148], ["Mo", 0.0, 10.599, 13.297], ["P", 0.0, 4.666, 13.94], ["Mo", 1.618, 6.475, 14.129], ["P", 1.618, 0.596, 14.804], ["Mo", 0.0, 2.385, 14.863], ["Mo", 1.618, 9.315, 15.629], ["P", 0.0, 7.475, 15.638], ["P", 1.618, 3.297, 16.419], ["Mo", 0.0, 5.173, 16.411], ["P", 0.0, 10.219, 17.234], ["Mo", 1.618, 0.993, 17.235], ["P", 1.618, 6.053, 18.037], ["Mo", 0.0, 7.902, 18.05], ["Mo", 1.618, 3.73, 18.852], ["P", 0.0, 1.896, 18.847], ["P", 1.618, 8.8, 19.654], ["Mo", 0.0, 10.643, 19.656], ["P", 0.0, 4.633, 20.452], ["Mo", 1.618, 6.481, 20.456], ["P", 1.618, 0.47, 21.263], ["Mo", 0.0, 2.319, 21.264], ["P", 0.0, 7.378, 22.069], ["Mo", 1.618, 9.222, 22.071]], "upper_crystal": {"fills_the_heights_above_A": 22.47, "vectors_A": [[3.2352, 0.0, 0.0], [0.0, 11.0674, 0.0], [-1.6176, -4.162, 0.8054]], "atoms_A": [["Mo", -1.618, 0.995, 17.235], ["P", 0.0, 1.893, 18.846]]}}, "notes_on_the_results": {"doubts": ["In PBEsol and LDA: the program warned of lost moment."]}, "run_times": ["r²SCAN relaxation between two leads, in our DFT code (84 atoms): 23 s on one H100.", "r²SCAN transmission in our DFT code (124 atoms): 154 s on one H100.", "PBEsol transmission in our DFT code (124 atoms): 102 s on one H100.", "LDA transmission in our DFT code (124 atoms): 130 s on one H100."]}